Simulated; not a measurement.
{"formula": "MgAl2O4", "space_group": "R3m", "property": "electric field gradients and quadrupole couplings", "method": {"name": "r²SCAN", "program": "dft", "known_error": "In our tests on 74 crystals, 83 quadrupole couplings of various elements lay typically 10% from the measured ones, and within 25% four times in five, though small ones can be far off."}, "notes": ["The gradients are for atoms at rest. Vzz is the tensor's principal value of largest size. A coupling is the size of eQVzz/h, for the isotope's tabulated quadrupole moment Q (Stone, IAEA, INDC(NDS)-0833, 2021). A site's number counts its element's sites in the structure's order.", "The remaining notes are on the crystal's structure and ground state.", "The gap in r²SCAN is typically 20 to 30% too narrow, by our tests."], "caution": "Some of these results are doubtful; see the notes after them.", "structure": {"cell": {"a": 5.708, "c": 56.065}, "sites": [["Mg", "3a", 0, 0, 0], ["Mg", "3a", 0, 0, 0.0602], ["Mg", "3a", 0, 0, 0.1548], ["Mg", "3a", 0, 0, 0.2488], ["Mg", "3a", 0, 0, 0.3111], ["Mg", "3a", 0, 0, 0.4042], ["Mg", "3a", 0, 0, 0.5617], ["Mg", "3a", 0, 0, 0.8105], ["Al", "3a", 0, 0, 0.4993], ["Al", "3a", 0, 0, 0.6555], ["Al", "3a", 0, 0, 0.7501], ["Al", "3a", 0, 0, 0.9058], ["Al", "9b", 0.1622, 0.8378, 0.1135], ["Al", "9b", 0.1639, 0.8361, 0.3633], ["Al", "9b", 0.1642, 0.8358, 0.8638], ["Al", "9b", 0.1664, 0.8336, 0.6139], ["O", "3a", 0, 0, 0.0952], ["O", "3a", 0, 0, 0.2133], ["O", "3a", 0, 0, 0.3451], ["O", "3a", 0, 0, 0.4665], ["O", "3a", 0, 0, 0.5961], ["O", "3a", 0, 0, 0.7175], ["O", "3a", 0, 0, 0.846], ["O", "3a", 0, 0, 0.9646], ["O", "9b", 0.1459, 0.8541, 0.6772], ["O", "9b", 0.1489, 0.8511, 0.9272], ["O", "9b", 0.1599, 0.8401, 0.428], ["O", "9b", 0.1635, 0.8365, 0.178], ["O", "9b", 0.1794, 0.8206, 0.0478], ["O", "9b", 0.1805, 0.8195, 0.7985], ["O", "9b", 0.1848, 0.8152, 0.2998], ["O", "9b", 0.1856, 0.8144, 0.5502]], "relaxed_in": "r²SCAN", "starting_structure": "a calculated one from the Materials Project"}, "values": {"sites": {"Mg1": {"Vzz_1e21_V_per_m2": 0.65, "asymmetry": 0.0, "isotope": "25Mg", "quadrupole_coupling_size_MHz": 3.13, "highest_NQR_line_MHz": 0.939}, "Mg2": {"Vzz_1e21_V_per_m2": 0.27, "asymmetry": 0.0, "isotope": "25Mg", "quadrupole_coupling_size_MHz": 1.28, "highest_NQR_line_MHz": 0.384}, "Mg3": {"Vzz_1e21_V_per_m2": -0.52, "asymmetry": 0.0, "isotope": "25Mg", "quadrupole_coupling_size_MHz": 2.5, "highest_NQR_line_MHz": 0.749}, "Mg4": {"Vzz_1e21_V_per_m2": 0.63, "asymmetry": 0.0, "isotope": "25Mg", "quadrupole_coupling_size_MHz": 3.01, "highest_NQR_line_MHz": 0.904}, "Mg5": {"Vzz_1e21_V_per_m2": -0.36, "asymmetry": 0.0, "isotope": "25Mg", "quadrupole_coupling_size_MHz": 1.74, "highest_NQR_line_MHz": 0.521}, "Mg6": {"Vzz_1e21_V_per_m2": -0.67, "asymmetry": 0.0, "isotope": "25Mg", "quadrupole_coupling_size_MHz": 3.2, "highest_NQR_line_MHz": 0.961}, "Mg7": {"Vzz_1e21_V_per_m2": -0.25, "asymmetry": 0.0, "isotope": "25Mg", "quadrupole_coupling_size_MHz": 1.2, "highest_NQR_line_MHz": 0.361}, "Mg8": {"Vzz_1e21_V_per_m2": 0.57, "asymmetry": 0.0, "isotope": "25Mg", "quadrupole_coupling_size_MHz": 2.75, "highest_NQR_line_MHz": 0.825}, "Al1": {"Vzz_1e21_V_per_m2": -0.174, "asymmetry": 0.0, "Vzz_axis": "along c (towards a neighbouring O)", "isotope": "27Al", "quadrupole_coupling_size_MHz": 0.615, "highest_NQR_line_MHz": 0.185}, "Al2": {"Vzz_1e21_V_per_m2": -0.97, "asymmetry": 0.0, "Vzz_axis": "along c", "isotope": "27Al", "quadrupole_coupling_size_MHz": 3.43, "highest_NQR_line_MHz": 1.03}, "Al3": {"Vzz_1e21_V_per_m2": -0.55, "asymmetry": 0.0, "Vzz_axis": "along c (towards a neighbouring O)", "isotope": "27Al", "quadrupole_coupling_size_MHz": 1.95, "highest_NQR_line_MHz": 0.585}, "Al4": {"Vzz_1e21_V_per_m2": -0.86, "asymmetry": 0.0, "Vzz_axis": "along c", "isotope": "27Al", "quadrupole_coupling_size_MHz": 3.04, "highest_NQR_line_MHz": 0.913}, "Al5": {"Vzz_1e21_V_per_m2": 1.31, "asymmetry": 0.2, "Vzz_axis": "towards a neighbouring O", "isotope": "27Al", "quadrupole_coupling_size_MHz": 4.66, "highest_NQR_line_MHz": 1.39}, "Al6": {"Vzz_1e21_V_per_m2": 2.02, "asymmetry": 0.2, "Vzz_axis": "towards a neighbouring O", "isotope": "27Al", "quadrupole_coupling_size_MHz": 7.17, "highest_NQR_line_MHz": 2.13}, "Al7": {"Vzz_1e21_V_per_m2": -0.87, "asymmetry": 0.14, "Vzz_axis": "at 22° to its shortest bond (to O)", "isotope": "27Al", "quadrupole_coupling_size_MHz": 3.1, "highest_NQR_line_MHz": 0.926}, "Al8": {"Vzz_1e21_V_per_m2": -0.87, "asymmetry": 0.1, "Vzz_axis": "at 49° to its shortest bond (to O)", "isotope": "27Al", "quadrupole_coupling_size_MHz": 3.07, "highest_NQR_line_MHz": 0.92}, "O1": {"Vzz_1e21_V_per_m2": -1.18, "asymmetry": 0.0, "isotope": "17O", "quadrupole_coupling_size_MHz": 0.729, "highest_NQR_line_MHz": 0.219}, "O2": {"Vzz_1e21_V_per_m2": -1.1, "asymmetry": 0.0, "isotope": "17O", "quadrupole_coupling_size_MHz": 0.678, "highest_NQR_line_MHz": 0.203}, "O3": {"Vzz_1e21_V_per_m2": -1.45, "asymmetry": 0.0, "isotope": "17O", "quadrupole_coupling_size_MHz": 0.896, "highest_NQR_line_MHz": 0.269}, "O4": {"Vzz_1e21_V_per_m2": 3.92, "asymmetry": 0.0, "isotope": "17O", "quadrupole_coupling_size_MHz": 2.42, "highest_NQR_line_MHz": 0.727}, "O5": {"Vzz_1e21_V_per_m2": -1.52, "asymmetry": 0.0, "isotope": "17O", "quadrupole_coupling_size_MHz": 0.939, "highest_NQR_line_MHz": 0.282}, "O6": {"Vzz_1e21_V_per_m2": 3.84, "asymmetry": 0.0, "isotope": "17O", "quadrupole_coupling_size_MHz": 2.38, "highest_NQR_line_MHz": 0.714}, "O7": {"Vzz_1e21_V_per_m2": -1.33, "asymmetry": 0.0, "isotope": "17O", "quadrupole_coupling_size_MHz": 0.823, "highest_NQR_line_MHz": 0.247}, "O8": {"Vzz_1e21_V_per_m2": -1.3, "asymmetry": 0.0, "isotope": "17O", "quadrupole_coupling_size_MHz": 0.806, "highest_NQR_line_MHz": 0.242}, "O9": {"Vzz_1e21_V_per_m2": -1.64, "asymmetry": 0.48, "isotope": "17O", "quadrupole_coupling_size_MHz": 1.02, "highest_NQR_line_MHz": 0.293}, "O10": {"Vzz_1e21_V_per_m2": -1.35, "asymmetry": 0.12, "isotope": "17O", "quadrupole_coupling_size_MHz": 0.834, "highest_NQR_line_MHz": 0.249}, "O11": {"Vzz_1e21_V_per_m2": -4.55, "asymmetry": 0.94, "isotope": "17O", "quadrupole_coupling_size_MHz": 2.82, "highest_NQR_line_MHz": 0.752}, "O12": {"Vzz_1e21_V_per_m2": -3.93, "asymmetry": 0.79, "isotope": "17O", "quadrupole_coupling_size_MHz": 2.43, "highest_NQR_line_MHz": 0.666}, "O13": {"Vzz_1e21_V_per_m2": -2.76, "asymmetry": 0.7, "isotope": "17O", "quadrupole_coupling_size_MHz": 1.71, "highest_NQR_line_MHz": 0.474}, "O14": {"Vzz_1e21_V_per_m2": -3.37, "asymmetry": 0.41, "isotope": "17O", "quadrupole_coupling_size_MHz": 2.09, "highest_NQR_line_MHz": 0.608}, "O15": {"Vzz_1e21_V_per_m2": -1.76, "asymmetry": 0.08, "isotope": "17O", "quadrupole_coupling_size_MHz": 1.09, "highest_NQR_line_MHz": 0.327}, "O16": {"Vzz_1e21_V_per_m2": -1.54, "asymmetry": 0.27, "isotope": "17O", "quadrupole_coupling_size_MHz": 0.956, "highest_NQR_line_MHz": 0.283}}}, "ground_state": {"method": "r²SCAN", "program": "dft", "energy_above_hull_meV_per_atom": 19, "magnetic_order": "none"}, "notes_on_the_results": {"notes": ["By Löwdin's projections, Al2's p orbital along the axis of Vzz holds 0.42 electrons, and the two across it 0.44 each on average; Al5's p orbital along the axis of Vzz holds 0.42 electrons, and the two across it 0.44 each on average; Al6's p orbital along the axis of Vzz holds 0.42 electrons, and the two across it 0.44 each on average. These counts move charge from anions to cations, so they compare only between sites with like neighbours, and to about 0.03 electron. In our tests an imbalance of under 0.2 electron followed the gradient poorly.", "Where the asymmetry is near 1, Vzz's sign and axis say little.", "The remaining notes are on the crystal's structure and ground state.", "The crystal lies 19 meV per atom above another structure of this formula, a measured one (COD 9005807) in space group Fd-3m."]}, "run_times": {"this_property": ["r²SCAN single point with electric field gradients (56 atoms, 100 k-points): 20 s on 16 vCPUs (AMD EPYC).", "r²SCAN single point (56 atoms, 100 k-points): 27 s on 16 vCPUs (AMD EPYC).", "Together these used 13 vCPU-minutes."]}}